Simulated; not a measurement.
{"formula": "CsWF6", "space_group": "C2/c", "property": "magnetic ground state among collinear orders", "method": {"name": "r²SCAN+U (U = 3 eV on W)", "program": "dft", "known_error": "On oxides and halides with a U in our tests, it told rightly whether a magnet has a net moment or is an antiferromagnet in 158 of 184, missed measured ordered moments by 0.3 μB on average, and gave an order to 10 of 11 that really have none. Its competing phases and elements may have used any of our builds. Put on one zero, their energies agreed within 0.13 meV per atom in nine of ten, but about one magnetic run in fifty ended in another state."}, "notes": ["The moments are spins alone, and a site's is that within a sphere whose radius is about 0.4 of its atom's shortest bond. That holds only a third to three quarters of a 4d or 5d ion's spin.", "The values with spin–orbit coupling rest on a further run, with no atom moved and the spins started along c. All the others leave it out.", "This is the lowest state found from ten collinear starts.", "The gap in r²SCAN+U may be too narrow, but a U on Mo or W can also open a gap in a crystal that is really a metal.", "The magnetic orders were compared without spin–orbit coupling, which is strong on W, and can change which is lowest.", "A U can give moments to a compound with one d electron that really has none, as it does the metal SrVO₃, and VO₂, whose ions really pair."], "caution": "Some of these results are doubtful; see the notes after them.", "values": {"magnetic_order": "ferromagnetic", "kind_of_order_is_decided_in_this_method": false, "net_moment_μB_per_formula_unit": 1.0, "magnetisation_T": 0.077, "site_moments_μB": {"W": 0.44}, "with_spin_orbit": {"sizes_of_spin_moments_μB": {"W": 0.43}, "net_spin_moment_μB_per_formula_unit": 0.96}, "without_it_on_the_same_k_points": {"sizes_of_spin_moments_μB": {"W": 0.44}, "net_spin_moment_μB_per_formula_unit": 1.0}}, "structure": {"cell": {"a": 11.23, "b": 5.055, "c": 10.819, "beta": 99.29}, "sites": [["Cs", "4e", 0, 0.1232, 0.25], ["W", "4c", 0.25, 0.25, 0], ["F", "8f", 0.1096, 0.3923, 0.8976], ["F", "8f", 0.1476, 0.0326, 0.533], ["F", "8f", 0.2151, 0.408, 0.1485]], "relaxed_in": "r²SCAN+U (U = 3 eV on W)", "starting_structure": "a calculated one from the Open Quantum Materials Database"}, "ground_state": {"method": "r²SCAN+U", "program": "dft", "energy_above_hull_meV_per_atom": 13}, "notes_on_the_results": {"notes": ["The lowest orders that were compared lie within 1 meV per magnetic atom of each other, so in this method the crystal would order only below about 10 K, if at all, unless other pairs of spins couple more strongly.", "The crystal lies 13 meV per atom above another structure of this formula, one from our own calculations in space group R-3.", "The magnetic order is undecided, since the lowest states are too close to rank with confidence. One of them has opposed spins and no net moment, and the values are for another.", "The electrons with a U may settle in several states, and this is the lowest that a search found in this cell."]}}